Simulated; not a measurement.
{"formula": "KCu2VCl8", "space_group": "P-1", "property": "orbital make-up of the electronic states", "method": {"name": "r²SCAN+rVV10, with Löwdin's projections of the states", "program": "our DFT code", "known_error": "In our tests on 61 crystals, our DFT code and VASP agreed within 0.05 eV on a centre and 1 point on a share nine times in ten, but another choice of orbitals often changes a share by 10 to 60% of itself, and typically moves a centre by 0.1 eV, or by 0.3 for an early metal's d and 0.7 for a metal's p."}, "notes": ["Our DFT code projects the states on free atoms' orbitals, made orthogonal by Löwdin's method, and our own script averages over energy, so counts and shares are approximate.", "A shell's centre is the mean energy of the middle 80% of its filled states, over all its element's atoms, and its marks are the means around their 10% and 90% points. Its count includes its share of the bonds, so a formally empty shell has one too.", "Energies are from the valence-band top, and states are counted down to −12 eV, or −17 for K 3p, V 3d and Cl 3p. A shell may have gaps between its marks, so its centre is a mean and needn't be a level. Weight in a distant band can pull a mark far out, and the centre too.", "The shares of the highest filled and the lowest empty state are means over any states that are degenerate with them. Those within 0.3 eV can differ, since a flatter band nearby can outweigh that state.", "The rest of the states lies in shells that aren't named, such as most elements' outer s, or in no orbital, as between the atoms. Most metals' empty p shells aren't projected on, so their neighbours' counts and shares take in part of that weight.", "The remaining notes are on the crystal's structure and ground state.", "r²SCAN binds monovalent Cu in halides too weakly against divalent Cu and the metal, by 0.3 to 0.5 eV for each Cu atom in our tests against measurement. So it makes the real CuCl, CuBr and CuI unstable, and halides with less Cu too stable.", "Without a U, the gap in r²SCAN+rVV10 of a compound with moments on an open d shell can be several times too narrow.", "r²SCAN+rVV10 can choose the wrong magnetic order, or give one to a crystal that really has none."], "values": {"filled_shells": {"K 3p": {"electrons_per_atom": 6.0, "centre_eV": -12.81, "lower_mark_eV": -12.9, "upper_mark_eV": -12.8}, "Cu 3d": {"electrons_per_atom": 9.5, "centre_eV": -1.66, "lower_mark_eV": -3.9, "upper_mark_eV": -0.6}, "V 3d": {"electrons_per_atom": 3.4, "centre_eV": -3.18, "lower_mark_eV": null, "upper_mark_eV": -0.6}, "Cl 3p": {"electrons_per_atom": 5.5, "centre_eV": -3.19, "lower_mark_eV": -4.8, "upper_mark_eV": -1.2}}, "shares_within_0.3_eV_of_the_valence_band_top_percent": {"Cu 3d": 57, "Cl 3p": 30, "V 3d": 9, "the rest": 3}, "shares_within_0.3_eV_of_the_conduction_band_bottom_percent": {"V 3d": 49, "Cl 3p": 28, "Cu 3d": 21, "the rest": 2}, "shares_of_the_highest_filled_state_percent": {"Cu 3d": 44, "Cl 3p": 26, "V 3d": 26, "the rest": 4}, "shares_of_the_lowest_empty_state_percent": {"V 3d": 77, "Cl 3p": 20, "the rest": 2}}, "structure": {"cell": {"a": 5.932, "b": 6.391, "c": 8.089, "alpha": 72.06, "beta": 80.49, "gamma": 84.23}, "sites": [["K", "1a", 0, 0, 0], ["Cu", "2i", 0.4754, 0.5257, 0.8099], ["V", "1g", 0, 0.5, 0.5], ["Cl", "2i", 0.0834, 0.5129, 0.7743], ["Cl", "2i", 0.1605, 0.8234, 0.3688], ["Cl", "2i", 0.3521, 0.3053, 0.4586], ["Cl", "2i", 0.5069, 0.7718, 0.9581]], "relaxed_in": "r²SCAN+rVV10", "starting_structure": "a calculated one from the Alexandria database"}, "ground_state": {"method": "r²SCAN+rVV10", "program": "our DFT code", "energy_above_hull_meV_per_atom": 59, "magnetic_order": "antiferromagnetic"}, "notes_on_the_results": {"notes": ["Part of V 3d lies far down, among the s bands, which pull its lower mark down to −6.7 eV, so that isn't given as a value.", "The highest energy at which K 3p holds most of the states is −12.72 eV, and the next band begins 7.20 eV above that."]}, "run_times": {"this_property": ["Our DFT code, r²SCAN+rVV10 single point with density of states (24 atoms, 60 k-points, 400-point k-mesh for the density of states, spin-polarised): 9.7 min on 16 vCPUs (Intel Xeon)."]}}